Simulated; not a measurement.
{"formula": "Rb2IrNb3O12", "space_group": "R-3m", "property": "magnetic ground state among collinear orders", "method": {"name": "r²SCAN", "program": "The DFT code, and the DFT code for spin–orbit coupling, in r²SCAN's locally collinear form", "known_error": "On oxides and halides that come out as metals without a U in our tests, it told rightly whether a magnet has a net moment or is an antiferromagnet in 25 of 44, and gave moments to 32 of 38 that have no magnetic order. Its competing phases and elements may have used any of our builds. Put on one zero, their energies agreed within 0.13 meV per atom in nine of ten, but about one magnetic run in fifty ended in another state."}, "notes": ["The moments are spins alone, and a site's is that within a sphere whose radius is about 0.4 of its atom's shortest bond. That holds only a third to three quarters of a 4d or 5d ion's spin.", "A label such as O1 counts that element's sites, in the structure's order.", "The values with spin–orbit coupling rest on a further run, with no atom moved and the spins started along c. All the others leave it out.", "The polarisation is averaged over about 0.1 eV.", "Without a U, r²SCAN can turn an insulating oxide or halide with moments into a metal.", "The magnetic orders were compared without spin–orbit coupling, which is strong on Ir, and can change which is lowest.", "r²SCAN can give a metal moments that are too large, or that the real one lacks, and can choose the wrong order."], "caution": "Some of these results are doubtful; see the notes after them.", "values": {"magnetic_order": "ferromagnetic", "kind_of_order_is_decided_in_this_method": true, "net_moment_μB_per_formula_unit": 2.0, "magnetisation_T": 0.083, "site_moments_μB": {"Ir": 0.74, "O1": 0.12}, "spin_polarisation_at_fermi_level_percent": 100, "whole_band_gap_of_the_insulating_spin_eV": 1.07, "with_spin_orbit": {"sizes_of_spin_moments_μB": {"Ir": 0.66}, "net_spin_moment_μB_per_formula_unit": 1.87}, "without_it_on_the_same_k_points": {"sizes_of_spin_moments_μB": {"Ir": 0.75}, "net_spin_moment_μB_per_formula_unit": 2.0}, "list_of_orders": [{"order": "parallel spins", "energy_meV_per_magnetic_atom": 0}, {"order": "spins opposed in 1/6 of the Ir–Ir pairs at 7.33 Å", "energy_meV_per_magnetic_atom": 7.0}, {"order": "spins opposed in 1/3 of the Ir–Ir pairs at 7.33 Å", "energy_meV_per_magnetic_atom": 16.8}, {"order": "spins opposed in 2/3 of the Ir–Ir pairs at 7.33 Å", "energy_meV_per_magnetic_atom": 37}, {"order": "spins opposed in all of the Ir–Ir pairs at 7.33 Å", "energy_meV_per_magnetic_atom": 43}]}, "structure": {"cell": {"a": 7.379, "c": 17.891}, "sites": [["Rb", "6c", 0, 0, 0.3826], ["Ir", "3a", 0, 0, 0], ["Nb", "9d", 0.5, 0, 0.5], ["O", "18h", 0.1209, 0.8791, 0.94], ["O", "18h", 0.1254, 0.8746, 0.1884]], "relaxed_in": "r²SCAN", "starting_structure": "a calculated one from the Alexandria database"}, "ground_state": {"method": "r²SCAN", "program": "The DFT code, and the DFT code for spin–orbit coupling, in r²SCAN's locally collinear form", "energy_above_hull_meV_per_atom": 40}, "notes_on_the_results": {"notes": ["By their coarse meshes of k-points, the list's energies can be several meV off.", "This is the lowest state found from 15 collinear starts. The list's distances and energies, per Ir, are from rougher runs with fewer k-points, on the structure relaxed from parallel spins. With the full k-points, and relaxed only where that promised a gain, the best other state of short period (spins opposed in 1/3 of the pairs at 7.33 Å) lies 17.1 meV per Ir higher. An order that turns over less often, as with two layers up and two down, or unevenly, as with one spin in four, lies closer to parallel spins, at +7.0 meV per Ir with the full k-points, but isn't counted as the best other state. The list leaves out further states, from +60 up.", "The Ir ions lie on a symmetry axis and, by a rough count from the net moment, may have their d level partly filled. Uniform strains that split it led to no clearly lower state, but no run started from a Jahn–Teller distortion that alternates from ion to ion. So r²SCAN could have missed a gap that needs such a distortion, or an order of the orbitals or charges.", "The ground state's Fermi level lies about 0.2 eV below a gap of about 0.4 eV, with 1 hole between them for every 18 atoms. It is a half-metal, with its gap in the minority spin.", "Spin–orbit coupling takes the ground state's density of states at the Fermi level from 0.32 to 0.14 per eV per atom. The states vary steeply with energy near the Fermi level, so their average can be far from the density at that level itself.", "With spin–orbit coupling, Ir's spin density can point many ways within each atom, and r²SCAN has no unique form for that. The run with it takes the locally collinear form, which follows the spin's direction at each point. The gap and Ir's spin can depend strongly on that choice, and on the code. The projected form, which is the DFT code's default and takes only the spin along one axis, tends to give narrower gaps, and the multicollinear form wider ones. None is known to be the most accurate.", "The integral of the spin density's size, whatever its direction, is 2.06 μB per formula unit with the coupling and 2.13 without it."]}}